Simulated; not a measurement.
{"formula": "ScHf2B6", "space_group": "P6/mmm", "property": "plasma frequency and Fermi velocity", "method": {"name": "r²SCAN", "program": "The DFT code and BoltzTraP2 26.3.1", "known_error": "In our tests on 28 metals, its plasma frequencies missed the measured ones by 13% in the median and were mostly too high, most of all in the magnets Fe and FeSn, at 1.7 and 2.6 times the measured."}, "notes": ["BoltzTraP2 interpolated the bands from 190 irreducible k-points. The sums over the Fermi surface are at 300 K, without spin–orbit coupling. The plasma frequency is Drude's, unscreened. All electrons are taken to have one mean free path λ, which isn't calculated. Correlations that make electrons heavier are left out."], "values": {"plasma_frequency_eV": 5.44, "rms_fermi_velocity_1e5_m_per_s": 8.6, "resistivity_times_mean_free_path_1e-16_ohm_m2": 14.4, "lowest_plasma_frequency_eV": 5.18, "highest_plasma_frequency_eV": 5.57, "resistivity_times_mean_free_path_along_best_axis_1e-16_ohm_m2": 13.6, "resistivity_times_mean_free_path_along_worst_axis_1e-16_ohm_m2": 16.4}, "structure": {"cell": {"a": 5.433, "c": 3.489}, "sites": [["Sc", "1a", 0, 0, 0], ["Hf", "2c", "1/3", "2/3", 0], ["B", "6k", 0.333, 0, 0.5]], "relaxed_in": "r²SCAN", "starting_structure": "a calculated one from the Alexandria database"}, "ground_state": {"method": "r²SCAN", "program": "dft", "energy_above_hull_meV_per_atom": 0, "magnetic_order": "none"}, "notes_on_the_results": {"notes": ["The plasma frequency is 5.57 eV in the ab plane and 5.18 along c, with a root mean square of 5.44. On their own k-mesh, these sums have 0.15 states per eV and atom at the Fermi level.", "The resistivity times λ is 13.6 × 10⁻¹⁶ Ω m² in the ab plane and 16.4 along c, with a harmonic mean of 14.4."]}, "run_times": {"this_property": ["r²SCAN single point with band energies, 2 runs (9 atoms, 539 k-points): 9 s (bands at 84 k-points) and 9 s (bands at 190 k-points) on 4 vCPUs (AMD EPYC).", "r²SCAN single point with band energies (9 atoms, 539 k-points, bands at 320 k-points): 8 s on 16 vCPUs (AMD EPYC).", "BoltzTraP2, band interpolation and Boltzmann transport, 2 runs (9 atoms): 8 s (3 bands, 84 irreducible k-points) and 8 s (4 bands, 190 irreducible k-points) on 4 vCPUs (Intel Xeon).", "Together these used 4.4 vCPU-minutes."]}}